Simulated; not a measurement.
{"material": "amorphous Y₂O₃ on SiGe", "family": "amorphous insulators on silicon, germanium and other cubic channels", "design": {"channel": "SiGe", "host": "Y", "guest": null, "share": 0.3, "nitrogen": 0}, "what": "one periodic stack of amorphous Y₂O₃ and SiGe(001), with two interfaces", "formula": "Y46Ge44O85Si44", "method": "A stack is periodic, with two abrupt interfaces on SiGe(001), and has no native oxide, interlayer, hydrogen or fixed charge. The insulator has just enough extra anions to take the electrons of the faces' cut bonds. The channel is an unstrained, ordered cell of eight atoms, and not a random alloy. The insulator was melted and quenched between the faces by the learned potential PET-MAD, with every mass set to 25 u, under restraints that keep the channel whole, its back bonds free of anions, the anions apart and the film unpolarised. Then r²SCAN relaxed it for up to about eight steps at one k-point, with the channel's inner planes held, and lined up the two sides by the potentials at their atoms. The insulator's edges are medians over 6 cells of the glass alone, which PET-MAD quenched and r²SCAN relaxed. They are from PBE0 with 1/ε∞ of exact exchange, in one snapshot of PET-MAD's zero-point and 300 K vibrations. The channel's edges are HSE06's at r²SCAN's lattice, with the valence edge raised as spin–orbit coupling raises r²SCAN's. The code is our DFT code, but for the channel's lattice and spin–orbit shift and the glass's ε∞, which are VASP's.", "check_against_measurements": {"summary": "This method failed its check, against internal photoemission from one group on 12 channels and photoemission from seven groups on silicon. Between channels, a change in the insulator's conduction edge over the channel's valence edge was 0.68 eV off (root mean square), where 0.5 was allowed and predicting no change gives 0.70. A change of insulator was 0.69 eV off for electrons, against 0.64, and 0.87 for holes, against 0.92. Without silica, both were about twice as far off as predicting no change. Against internal photoemission, the conduction edges of insulators other than silica lay 0.5 eV too low on silicon, on average, and 0.5 eV too high on germanium. Barriers for holes were 0.7 eV too high on average, and Al₂O₃'s and HfO₂'s on silicon 0.9 to 2.3 eV too high. Nine of the alloy channels weren't compared, SiGe among them. The channel's gap, which the barrier for electrons subtracts, is unchecked, as are the density, the permittivity and the bonds.", "properties": {}}, "caveats": ["The potential feels no long-range field, and it sets where the ions near the interface end up, and so the interface's dipole. Melting eight pairs again in r²SCAN moved their mean barriers by up to 0.7 eV, and the standard errors leave that out.", "A stack has a gap if r²SCAN gives it over 0.3 eV at its one k-point. The others are averaged in, and the mean is unsound if they are the majority.", "By our own rule, a cell is partly crystallised if its cations' strongest Bragg peak is over half a perfect crystal's. Glassy ones have 0.15 to 0.4 of it, and some lie between.", "The hybrid's gaps of these glasses can miss those of real films by about 2 eV either way. Silica's is 9.9 eV against a measured 8.9 (Afanas'ev and Stesmans, 2000)."], "this_stack": {"electron_barrier_ev": 2.464, "hole_barrier_ev": 2.118, "r2scan_gap_at_one_k_point_ev": 0.693}, "mean_of_all_stacks": {"electron_barrier_ev": 1.813, "hole_barrier_ev": 2.77, "percent_with_a_gap": 100.0}, "partly_crystallised": false, "strongest_bragg_peak_of_the_cations": 0.246, "mean_atom_of_the_channel_faces": {"bonds_to_insulator_anions": 1.938, "bonds_to_insulator_cations": 0.0, "bonds_along_the_face": 0.0, "share_with_under_four_bonds": 0.062}, "largest_force_left_ev_angstrom": 0.22, "quench_ps": 13.8, "structure_from_learned_potential": {"lattice_angstrom": [[11.106, 0.0, 0.0], [0.0, 11.106, 0.0], [0.0, 0.0, 32.484]], "sites_fractional": [["Si", 0.9679, 0.9967, 0.4321], ["Ge", 0.2711, 0.2853, 0.4208], ["Si", 0.0304, 0.5097, 0.4311], ["Ge", 0.2377, 0.7287, 0.4315], ["Si", 0.5324, 0.0199, 0.4299], ["Ge", 0.7207, 0.2508, 0.4231], ["Si", 0.4895, 0.4993, 0.4242], ["Ge", 0.7645, 0.7666, 0.4287], ["Si", 0.1221, 0.3868, 0.381], ["Ge", 0.383, 0.1212, 0.3868], ["Si", 0.1157, 0.8796, 0.3921], ["Ge", 0.3769, 0.6324, 0.3834], ["Si", 0.613, 0.385, 0.3801], ["Ge", 0.8742, 0.1315, 0.3851], ["Si", 0.6274, 0.8818, 0.3845], ["Ge", 0.8864, 0.6216, 0.3892], ["Si", 0.0032, 0.251, 0.3422], ["Ge", 0.2438, 0.9986, 0.3456], ["Si", 0.0048, 0.7523, 0.3448], ["Ge", 0.2512, 0.507, 0.34], ["Si", 0.5002, 0.2477, 0.341], ["Ge", 0.7507, 0.004, 0.3411], ["Si", 0.5056, 0.7547, 0.3425], ["Ge", 0.7522, 0.5055, 0.3429], ["Si", 0.1223, 0.125, 0.2992], ["Ge", 0.3778, 0.375, 0.2992], ["Si", 0.1223, 0.625, 0.2992], ["Ge", 0.3778, 0.875, 0.2992], ["Si", 0.6223, 0.125, 0.2992], ["Ge", 0.8778, 0.375, 0.2992], ["Si", 0.6223, 0.625, 0.2992], ["Ge", 0.8778, 0.875, 0.2992], ["Si", 0.0027, 0.0, 0.2564], ["Ge", 0.2472, 0.25, 0.2564], ["Si", 0.0027, 0.5, 0.2564], ["Ge", 0.2472, 0.75, 0.2564], ["Si", 0.5027, 0.0, 0.2564], ["Ge", 0.7472, 0.25, 0.2564], ["Si", 0.5027, 0.5, 0.2564], ["Ge", 0.7472, 0.75, 0.2564], ["Si", 0.1223, 0.375, 0.2137], ["Ge", 0.3778, 0.125, 0.2137], ["Si", 0.1223, 0.875, 0.2137], ["Ge", 0.3778, 0.625, 0.2137], ["Si", 0.6223, 0.375, 0.2137], ["Ge", 0.8778, 0.125, 0.2137], ["Si", 0.6223, 0.875, 0.2137], ["Ge", 0.8778, 0.625, 0.2137], ["Si", 0.0027, 0.25, 0.1709], ["Ge", 0.2472, 0.0, 0.1709], ["Si", 0.0027, 0.75, 0.1709], ["Ge", 0.2472, 0.5, 0.1709], ["Si", 0.5027, 0.25, 0.1709], ["Ge", 0.7472, 0.0, 0.1709], ["Si", 0.5027, 0.75, 0.1709], ["Ge", 0.7472, 0.5, 0.1709], ["Si", 0.1223, 0.125, 0.1282], ["Ge", 0.3778, 0.375, 0.1282], ["Si", 0.1223, 0.625, 0.1282], ["Ge", 0.3778, 0.875, 0.1282], ["Si", 0.6223, 0.125, 0.1282], ["Ge", 0.8778, 0.375, 0.1282], ["Si", 0.6223, 0.625, 0.1282], ["Ge", 0.8778, 0.875, 0.1282], ["Si", 0.0035, 0.0034, 0.0847], ["Ge", 0.2499, 0.2473, 0.0843], ["Si", 0.0041, 0.4997, 0.0846], ["Ge", 0.2437, 0.7539, 0.0836], ["Si", 0.5047, 0.0001, 0.0847], ["Ge", 0.7514, 0.2469, 0.0832], ["Si", 0.5, 0.5041, 0.087], ["Ge", 0.7512, 0.7469, 0.0865], ["Si", 0.1268, 0.3782, 0.0417], ["Ge", 0.3791, 0.118, 0.0408], ["Si", 0.1244, 0.8855, 0.0403], ["Ge", 0.3861, 0.6355, 0.0431], ["Si", 0.616, 0.3769, 0.0458], ["Ge", 0.8944, 0.1327, 0.0382], ["Si", 0.6307, 0.8741, 0.0444], ["Ge", 0.8881, 0.633, 0.0428], ["Si", 0.0482, 0.2349, 0.9931], ["Ge", 0.2538, 0.0013, 0.9896], ["Si", 0.9861, 0.7768, 0.9973], ["Ge", 0.2682, 0.4996, 0.9998], ["Si", 0.478, 0.2747, 0.0021], ["Ge", 0.7728, 0.9839, 0.0011], ["Si", 0.5312, 0.7366, 0.0004], ["Ge", 0.7373, 0.5149, 0.0059], ["O", 0.7356, 0.4249, 0.6366], ["Y", 0.9437, 0.3752, 0.6052], ["Y", 0.5434, 0.4589, 0.6587], ["O", 0.5576, 0.5725, 0.4601], ["Y", 0.5329, 0.7739, 0.5043], ["Y", 0.9522, 0.1663, 0.7854], ["O", 0.4109, 0.8178, 0.5553], ["O", 0.5024, 0.8989, 0.64], ["O", 0.6821, 0.7265, 0.7549], ["Y", 0.888, 0.3791, 0.907], ["Y", 0.3828, 0.5096, 0.8393], ["O", 0.1538, 0.3728, 0.6365], ["O", 0.7262, 0.036, 0.9543], ["O", 0.6052, 0.1444, 0.4433], ["O", 0.7763, 0.2518, 0.7661], ["O", 0.0421, 0.5377, 0.767], ["O", 0.9318, 0.9814, 0.7526], ["O", 0.7327, 0.7409, 0.482], ["O", 0.5934, 0.0293, 0.875], ["Y", 0.8794, 0.6887, 0.8911], ["Y", 0.2426, 0.0134, 0.7472], ["O", 0.3672, 0.0234, 0.799], ["Y", 0.9031, 0.2348, 0.5119], ["Y", 0.6395, 0.2715, 0.579], ["O", 0.3641, 0.371, 0.7904], ["O", 0.6578, 0.885, 0.5543], ["O", 0.5239, 0.152, 0.5406], ["O", 0.7253, 0.8139, 0.8876], ["Y", 0.4942, 0.6901, 0.7274], ["O", 0.131, 0.9328, 0.6936], ["Y", 0.8455, 0.5923, 0.7601], ["O", 0.1891, 0.7717, 0.6117], ["O", 0.8638, 0.7051, 0.818], ["O", 0.2272, 0.6272, 0.8444], ["Y", 0.124, 0.7472, 0.724], ["O", 0.0076, 0.8215, 0.54], ["Y", 0.5336, 0.3663, 0.7584], ["O", 0.0189, 0.2981, 0.9499], ["O", 0.1354, 0.6039, 0.4475], ["O", 0.5155, 0.6448, 0.8766], ["Y", 0.585, 0.7418, 0.6086], ["O", 0.8687, 0.8895, 0.4438], ["O", 0.0475, 0.31, 0.5509], ["Y", 0.783, 0.0068, 0.6114], ["Y", 0.4284, 0.5023, 0.5619], ["O", 0.8947, 0.0346, 0.8364], ["O", 0.2346, 0.5735, 0.5501], ["Y", 0.3323, 0.8011, 0.8184], ["O", 0.3668, 0.3669, 0.9877], ["O", 0.395, 0.3939, 0.4415], ["O", 0.3124, 0.0606, 0.6034], ["O", 0.9757, 0.0628, 0.4761], ["O", 0.9096, 0.7257, 0.7113], ["O", 0.8763, 0.8661, 0.9838], ["O", 0.6741, 0.4913, 0.7873], ["Y", 0.5973, 0.5234, 0.9184], ["Y", 0.553, 0.0756, 0.6842], ["O", 0.7737, 0.4663, 0.9561], ["Y", 0.3036, 0.2117, 0.824], ["O", 0.8021, 0.373, 0.551], ["O", 0.5897, 0.2764, 0.6989], ["O", 0.4788, 0.7997, 0.9609], ["O", 0.3577, 0.0698, 0.695], ["Y", 0.9825, 0.064, 0.6811], ["Y", 0.8192, 0.6083, 0.6588], ["O", 0.9942, 0.2352, 0.7185], ["O", 0.7468, 0.2437, 0.8876], ["O", 0.167, 0.5847, 0.6912], ["Y", 0.559, 0.0309, 0.8042], ["Y", 0.2882, 0.2518, 0.6052], ["O", 0.4685, 0.5016, 0.7168], ["O", 0.0057, 0.5367, 0.8906], ["O", 0.6236, 0.6457, 0.6675], ["Y", 0.2232, 0.7696, 0.5421], ["O", 0.789, 0.7825, 0.6201], ["Y", 0.2756, 0.3306, 0.9199], ["O", 0.5891, 0.6209, 0.5487], ["Y", 0.739, 0.3386, 0.8255], ["Y", 0.6409, 0.6835, 0.8228], ["O", 0.9713, 0.9716, 0.6223], ["Y", 0.7954, 0.2859, 0.6959], ["Y", 0.9841, 0.8704, 0.816], ["O", 0.156, 0.1406, 0.9838], ["O", 0.8833, 0.4661, 0.7046], ["Y", 0.7799, 0.016, 0.891], ["O", 0.4998, 0.9448, 0.4698], ["O", 0.4457, 0.6458, 0.7927], ["O", 0.9942, 0.4315, 0.4709], ["O", 0.2456, 0.5338, 0.9474], ["O", 0.5557, 0.3871, 0.5245], ["O", 0.8909, 0.2168, 0.639], ["O", 0.1591, 0.8455, 0.783], ["Y", 0.2999, 0.9143, 0.6539], ["O", 0.7633, 0.3218, 0.469], ["O", 0.3079, 0.7568, 0.4788], ["Y", 0.1605, 0.4152, 0.5135], ["O", 0.4673, 0.3452, 0.6085], ["O", 0.3473, 0.1779, 0.8898], ["O", 0.6195, 0.6228, 0.9848], ["O", 0.3206, 0.8297, 0.8838], ["O", 0.9376, 0.3385, 0.8343], ["O", 0.4595, 0.4031, 0.8954], ["Y", 0.4359, 0.2535, 0.4977], ["Y", 0.5447, 0.2097, 0.8949], ["O", 0.0364, 0.7121, 0.9574], ["O", 0.153, 0.1545, 0.7847], ["Y", 0.9887, 0.7885, 0.6051], ["O", 0.4145, 0.5879, 0.6213], ["O", 0.9838, 0.5789, 0.6182], ["O", 0.5302, 0.8479, 0.826], ["O", 0.2312, 0.257, 0.472], ["O", 0.7447, 0.5174, 0.8744], ["O", 0.5451, 0.2375, 0.9614], ["O", 0.7789, 0.0294, 0.68], ["O", 0.328, 0.8008, 0.7153], ["Y", 0.7016, 0.4979, 0.5076], ["Y", 0.0758, 0.422, 0.7127], ["O", 0.6074, 0.9845, 0.7413], ["Y", 0.516, 0.8495, 0.8963], ["Y", 0.8433, 0.9105, 0.5165], ["Y", 0.4883, 0.9986, 0.577], ["O", 0.3158, 0.3348, 0.5441], ["O", 0.821, 0.0895, 0.547], ["Y", 0.1796, 0.7056, 0.9061], ["Y", 0.2044, 0.5731, 0.6279], ["Y", 0.079, 0.4853, 0.8321], ["O", 0.6153, 0.1131, 0.6178], ["Y", 0.7773, 0.887, 0.7276], ["O", 0.5536, 0.234, 0.8204], ["O", 0.029, 0.8049, 0.8765], ["O", 0.2205, 0.3741, 0.8589]]}, "structure_after_r2scan": {"lattice_angstrom": [[11.106, 0.0, 0.0], [0.0, 11.106, 0.0], [0.0, 0.0, 32.484]], "sites_fractional": [["Si", 0.9661, 0.9855, 0.4311], ["Ge", 0.2668, 0.2779, 0.4193], ["Si", 0.0255, 0.5087, 0.4297], ["Ge", 0.2357, 0.7251, 0.4307], ["Si", 0.5274, 0.007, 0.4294], ["Ge", 0.7162, 0.2377, 0.4234], ["Si", 0.4853, 0.4859, 0.425], ["Ge", 0.7573, 0.7603, 0.4264], ["Si", 0.1204, 0.3833, 0.3808], ["Ge", 0.3808, 0.1163, 0.3866], ["Si", 0.1169, 0.8753, 0.3916], ["Ge", 0.3771, 0.6268, 0.3844], ["Si", 0.6122, 0.3757, 0.3809], ["Ge", 0.8738, 0.1265, 0.3857], ["Si", 0.6241, 0.8765, 0.3831], ["Ge", 0.8794, 0.6163, 0.3885], ["Si", 0.0007, 0.249, 0.3419], ["Ge", 0.2424, 0.9961, 0.3445], ["Si", 0.0012, 0.7492, 0.3447], ["Ge", 0.2499, 0.5045, 0.3399], ["Si", 0.4974, 0.2439, 0.3408], ["Ge", 0.7491, 0.001, 0.3409], ["Si", 0.5019, 0.7505, 0.3418], ["Ge", 0.7481, 0.4998, 0.3424], ["Si", 0.1223, 0.125, 0.2992], ["Ge", 0.3778, 0.375, 0.2992], ["Si", 0.1223, 0.625, 0.2992], ["Ge", 0.3778, 0.875, 0.2992], ["Si", 0.6223, 0.125, 0.2992], ["Ge", 0.8778, 0.375, 0.2992], ["Si", 0.6223, 0.625, 0.2992], ["Ge", 0.8778, 0.875, 0.2992], ["Si", 0.0027, 0.0, 0.2564], ["Ge", 0.2472, 0.25, 0.2564], ["Si", 0.0027, 0.5, 0.2564], ["Ge", 0.2472, 0.75, 0.2564], ["Si", 0.5027, 0.0, 0.2564], ["Ge", 0.7472, 0.25, 0.2564], ["Si", 0.5027, 0.5, 0.2564], ["Ge", 0.7472, 0.75, 0.2564], ["Si", 0.1223, 0.375, 0.2137], ["Ge", 0.3778, 0.125, 0.2137], ["Si", 0.1223, 0.875, 0.2137], ["Ge", 0.3778, 0.625, 0.2137], ["Si", 0.6223, 0.375, 0.2137], ["Ge", 0.8778, 0.125, 0.2137], ["Si", 0.6223, 0.875, 0.2137], ["Ge", 0.8778, 0.625, 0.2137], ["Si", 0.0027, 0.25, 0.1709], ["Ge", 0.2472, 0.0, 0.1709], ["Si", 0.0027, 0.75, 0.1709], ["Ge", 0.2472, 0.5, 0.1709], ["Si", 0.5027, 0.25, 0.1709], ["Ge", 0.7472, 0.0, 0.1709], ["Si", 0.5027, 0.75, 0.1709], ["Ge", 0.7472, 0.5, 0.1709], ["Si", 0.1223, 0.125, 0.1282], ["Ge", 0.3778, 0.375, 0.1282], ["Si", 0.1223, 0.625, 0.1282], ["Ge", 0.3778, 0.875, 0.1282], ["Si", 0.6223, 0.125, 0.1282], ["Ge", 0.8778, 0.375, 0.1282], ["Si", 0.6223, 0.625, 0.1282], ["Ge", 0.8778, 0.875, 0.1282], ["Si", 0.9981, 0.0076, 0.0861], ["Ge", 0.2457, 0.2516, 0.085], ["Si", 0.0001, 0.5016, 0.0844], ["Ge", 0.2471, 0.7497, 0.085], ["Si", 0.5103, 0.9937, 0.0854], ["Ge", 0.749, 0.2492, 0.0836], ["Si", 0.4976, 0.506, 0.0865], ["Ge", 0.7501, 0.7471, 0.0862], ["Si", 0.1198, 0.3783, 0.0413], ["Ge", 0.3985, 0.1316, 0.0444], ["Si", 0.1136, 0.8751, 0.0457], ["Ge", 0.3789, 0.6305, 0.0408], ["Si", 0.6193, 0.3836, 0.0452], ["Ge", 0.8848, 0.1289, 0.0382], ["Si", 0.6302, 0.8679, 0.042], ["Ge", 0.8836, 0.6337, 0.0409], ["Si", 0.0364, 0.232, 0.9962], ["Ge", 0.2336, 0.0278, 0.0156], ["Si", 0.9865, 0.7772, 0.9978], ["Ge", 0.2578, 0.4931, 0.998], ["Si", 0.4818, 0.288, 0.0015], ["Ge", 0.7714, 0.9784, 0.9994], ["Si", 0.5231, 0.7322, 0.9991], ["Ge", 0.7316, 0.521, 0.0018], ["O", 0.7102, 0.3848, 0.6365], ["Y", 0.9288, 0.3398, 0.6054], ["Y", 0.5197, 0.4185, 0.6583], ["O", 0.5543, 0.5521, 0.4621], ["Y", 0.524, 0.7547, 0.5054], ["Y", 0.9263, 0.1341, 0.7854], ["O", 0.3943, 0.7835, 0.5571], ["O", 0.4819, 0.8649, 0.6412], ["O", 0.6533, 0.6894, 0.7521], ["Y", 0.875, 0.3542, 0.9065], ["Y", 0.3597, 0.4739, 0.839], ["O", 0.1363, 0.3395, 0.6332], ["O", 0.7255, 0.0358, 0.9528], ["O", 0.603, 0.1293, 0.4438], ["O", 0.7546, 0.2231, 0.7657], ["O", 0.0127, 0.4951, 0.7672], ["O", 0.9092, 0.9481, 0.7526], ["O", 0.7207, 0.7408, 0.4795], ["O", 0.5804, 0.9913, 0.8774], ["Y", 0.8482, 0.6503, 0.8831], ["Y", 0.2154, 0.9856, 0.7486], ["O", 0.3462, 0.9904, 0.7992], ["Y", 0.8837, 0.2, 0.5139], ["Y", 0.6187, 0.2371, 0.5802], ["O", 0.3434, 0.3304, 0.7919], ["O", 0.6318, 0.8553, 0.5563], ["O", 0.4931, 0.1217, 0.5421], ["O", 0.7007, 0.7735, 0.894], ["Y", 0.4687, 0.6472, 0.725], ["O", 0.1093, 0.9016, 0.6936], ["Y", 0.8203, 0.5579, 0.7578], ["O", 0.1677, 0.7365, 0.6116], ["O", 0.8368, 0.6833, 0.8139], ["O", 0.2034, 0.5921, 0.8408], ["Y", 0.1013, 0.7158, 0.7223], ["O", 0.995, 0.7861, 0.539], ["Y", 0.5113, 0.3237, 0.7582], ["O", 0.0096, 0.2814, 0.9509], ["O", 0.1279, 0.6062, 0.4441], ["O", 0.4963, 0.6038, 0.8769], ["Y", 0.5574, 0.7053, 0.6083], ["O", 0.8682, 0.8765, 0.4406], ["O", 0.0308, 0.2775, 0.5497], ["Y", 0.7531, 0.956, 0.6095], ["Y", 0.4106, 0.4707, 0.5604], ["O", 0.8614, 0.0018, 0.8363], ["O", 0.2182, 0.5424, 0.5489], ["Y", 0.3098, 0.7653, 0.8164], ["O", 0.3569, 0.3588, 0.9892], ["O", 0.3882, 0.3824, 0.4416], ["O", 0.2888, 0.027, 0.6047], ["O", 0.9699, 0.0415, 0.4771], ["O", 0.8847, 0.6904, 0.71], ["O", 0.8827, 0.8679, 0.9806], ["O", 0.6475, 0.4558, 0.785], ["Y", 0.5879, 0.4737, 0.9145], ["Y", 0.5331, 0.0378, 0.6848], ["O", 0.7722, 0.4718, 0.9522], ["Y", 0.2826, 0.1737, 0.8272], ["O", 0.7845, 0.3357, 0.5531], ["O", 0.5682, 0.238, 0.6982], ["O", 0.4638, 0.8044, 0.9627], ["O", 0.3384, 0.0301, 0.6973], ["Y", 0.9553, 0.0273, 0.6797], ["Y", 0.7936, 0.5713, 0.6569], ["O", 0.9733, 0.1979, 0.7194], ["O", 0.7069, 0.2617, 0.8919], ["O", 0.1373, 0.5493, 0.6902], ["Y", 0.5399, 0.9955, 0.8059], ["Y", 0.266, 0.2186, 0.601], ["O", 0.4438, 0.4581, 0.7166], ["O", 0.9905, 0.5135, 0.889], ["O", 0.5984, 0.6055, 0.6668], ["Y", 0.2075, 0.7379, 0.542], ["O", 0.7661, 0.7402, 0.6178], ["Y", 0.2599, 0.3051, 0.9212], ["O", 0.5732, 0.5901, 0.5487], ["Y", 0.7161, 0.3104, 0.8257], ["Y", 0.6105, 0.6416, 0.819], ["O", 0.9429, 0.9311, 0.6213], ["Y", 0.7727, 0.2521, 0.6953], ["Y", 0.963, 0.8447, 0.8144], ["O", 0.1514, 0.1384, 0.9877], ["O", 0.8588, 0.4314, 0.7033], ["Y", 0.7666, 0.9565, 0.8934], ["O", 0.491, 0.9287, 0.4684], ["O", 0.4226, 0.6091, 0.7915], ["O", 0.9872, 0.434, 0.4698], ["O", 0.2312, 0.5113, 0.9451], ["O", 0.5419, 0.3537, 0.5242], ["O", 0.8776, 0.1856, 0.641], ["O", 0.1378, 0.8145, 0.7817], ["Y", 0.2786, 0.8802, 0.6552], ["O", 0.7595, 0.3027, 0.4702], ["O", 0.2996, 0.7453, 0.4796], ["Y", 0.1417, 0.3866, 0.5124], ["O", 0.445, 0.3108, 0.6071], ["O", 0.3287, 0.1449, 0.8944], ["O", 0.6074, 0.6183, 0.9814], ["O", 0.2969, 0.7904, 0.8817], ["O", 0.9152, 0.3048, 0.8372], ["O", 0.4372, 0.367, 0.8926], ["Y", 0.4217, 0.2241, 0.4961], ["Y", 0.5284, 0.1738, 0.8964], ["O", 0.0652, 0.7127, 0.9641], ["O", 0.1269, 0.117, 0.7898], ["Y", 0.9686, 0.7495, 0.604], ["O", 0.393, 0.5518, 0.6204], ["O", 0.961, 0.5422, 0.617], ["O", 0.5088, 0.8112, 0.826], ["O", 0.2192, 0.2408, 0.469], ["O", 0.7268, 0.4934, 0.8671], ["O", 0.5482, 0.2571, 0.96], ["O", 0.7545, 0.9857, 0.6787], ["O", 0.3029, 0.7567, 0.713], ["Y", 0.6882, 0.465, 0.5102], ["Y", 0.0495, 0.3869, 0.7125], ["O", 0.5906, 0.9559, 0.7432], ["Y", 0.4925, 0.8074, 0.8953], ["Y", 0.8427, 0.884, 0.5135], ["Y", 0.4636, 0.9669, 0.5786], ["O", 0.2995, 0.3064, 0.5416], ["O", 0.8036, 0.0517, 0.5465], ["Y", 0.1499, 0.673, 0.9031], ["Y", 0.1852, 0.5385, 0.6276], ["Y", 0.0606, 0.4467, 0.831], ["O", 0.596, 0.0776, 0.6179], ["Y", 0.7533, 0.8512, 0.7282], ["O", 0.5354, 0.1956, 0.823], ["O", 0.9947, 0.7795, 0.8764], ["O", 0.1996, 0.3392, 0.8605]]}, "definitions": "The barrier for holes is the channel's valence edge less the insulator's, and that for electrons is the insulator's conduction edge less the channel's. By our own rule, the glass's valence edge passes over one filled level for every 20 anions, which in oxides usually puts it 0.2 to 0.7 eV under the highest, and with nitrogen can put it further. Its conduction edge passes over up to as many empty levels that are spread over fewer than ten atoms.", "run_times": ["r²SCAN and HSE06 on the channel's crystal in our DFT code (8 atoms): 40 s on 16 vCPUs (AMD EPYC).", "melt, quench and vibrations of the glass with PET-MAD, 6 runs (100 atoms): 794 to 1,457 s each on 4 vCPUs (AMD EPYC, Intel Xeon).", "r²SCAN relaxation of the glass in our DFT code, 6 runs (100 atoms): 71 to 793 s each on 16 vCPUs (AMD EPYC, Intel Xeon).", "levels of the glass in our DFT code, once with HSE06 and twice with dielectric-dependent PBE0, 6 runs (100 atoms): 268 to 374 s each on 16 vCPUs (AMD EPYC, Intel Xeon).", "melt and quench of the insulator on the channel with PET-MAD, 10 runs (219 atoms): 549 to 1,257 s each on 16 vCPUs (AMD EPYC, Intel Xeon).", "r²SCAN relaxation of the stack in our DFT code, 10 runs (219 atoms): 141 to 454 s each on 16 vCPUs (AMD EPYC, Intel Xeon)."]}